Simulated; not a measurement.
{"formula": "TlMgAuSe2", "space_group": "P2/c", "property": "effective masses", "method": {"name": "r²SCAN+rVV10 without spin–orbit coupling or phonons, as the bare bands' conductivity masses, averaged over each edge's carriers at 300 K", "program": "The DFT code and BoltzTraP2 26.3.1", "known_error": "In our tests against HSE06 with spin–orbit coupling, r²SCAN's mean masses were 8% off for the electrons of 12 semiconductors and 13% off for the holes of nine, which were mostly too light."}, "notes": ["A carrier's mass is the harmonic mean over directions.", "The distance to the next band is the least at one k-point, among the states within 0.1 eV of the edge.", "Spin–orbit coupling on its heavy atoms can change the masses markedly.", "Coordinates of k are in the reciprocal axes of the conventional cell.", "The remaining notes are on the crystal's structure and ground state.", "The gap in r²SCAN+rVV10 is typically 20 to 30% too narrow, by our tests.", "With spin–orbit coupling a gap in r²SCAN+rVV10 is usually too narrow, so it needn't be nearer the real one than the gap without."], "values": {"electron_mass_mₑ": 0.42, "electron_masses_by_direction_mₑ": {"along b": 0.32, "at 4° from c": 0.36, "at 4° from the normal to the bc plane": 0.87}, "electron_density_of_states_mass_mₑ": 0.63, "effective_density_of_conduction_states_at_300_K_per_cm3": 1.2e+19, "conduction_bottom_at": "near k = (0.08, 0, 0)", "distance_to_the_next_conduction_band_eV": 0.23, "hole_mass_mₑ": 0.72, "hole_masses_by_direction_mₑ": {"along a": 0.49, "along b": 0.78, "normal to the ab plane": 1.2}, "hole_density_of_states_mass_mₑ": 1.2, "effective_density_of_valence_states_at_300_K_per_cm3": 3.2e+19, "valence_top_at": "near k = (0.14, 0.5, 0.22)", "distance_to_the_next_valence_band_eV": 0.22}, "structure": {"cell": {"a": 7.209, "b": 5.628, "c": 6.808, "beta": 106.64}, "sites": [["Tl", "2e", 0, 0.3235, 0.25], ["Mg", "2f", 0.5, 0.9901, 0.25], ["Au", "2b", 0.5, 0.5, 0], ["Se", "4g", 0.2562, 0.1882, 0.9313]], "relaxed_in": "r²SCAN+rVV10", "starting_structure": "a calculated one from the Alexandria database"}, "ground_state": {"method": "r²SCAN+rVV10", "program": "dft", "energy_above_hull_meV_per_atom": 71, "magnetic_order": "none"}, "run_times": {"this_property": ["r²SCAN+rVV10 single point with band energies, 6 runs (10 atoms, 36 k-points): from 5 s (bands at 148 k-points) to 21 s (bands at 320 k-points) on 16 vCPUs, summing to 63 s.", "r²SCAN+rVV10 single point with band energies (10 atoms, 36 k-points, bands at 2 k-points): 10 s on 4 vCPUs (Intel Xeon).", "BoltzTraP2, band interpolation and Boltzmann transport (10 atoms, 4 bands, 684 irreducible k-points): 38 s on 4 vCPUs (AMD EPYC).", "Together these used 20 vCPU-minutes."]}}